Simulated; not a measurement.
{"defect": "a dangling bond on Ge, backed by three Ge", "passivant": "H", "place": "0.9 Å into the Ge from interface 1, Ge(001) under nitrided GeO₂", "stack": "nitrided GeO₂ on Ge(001)", "series": ["one dangling bond's passivants (at H98, a dangling bond on Ge, backed by three Ge) in a stack of nitrided GeO₂ on Ge(001), by the passivant", "H on the dangling bonds in a stack of nitrided GeO₂ on Ge(001)"], "model": "The clean cell has 193 atoms and is 11.4 × 11.4 Å in the plane. It repeats 17 Å of Ge and 11 Å of amorphous GeO₂, with no vacuum. In the plane the Ge has r²SCAN's lattice constant (a = 5.677 Å). The film is one small, fully bonded network of about 3.6 g/cm³, which stands in for the glass. It has five N atoms near interface 1 and three near interface 2, but its band edges and permittivity are taken as the pure oxide's. The channel's atoms with one, two and three bonds to O or N number 1, 7 and 0 at interface 1, and 4, 3 and 1 at interface 2. The cell is one of 48 networks that were annealed by switching bonds under a model of springs, with four H atoms on chosen sorts of site. The learned potential PET-MAD relaxed the lowest, and r²SCAN chose among eight for a low energy, a clean gap, a small field in the channel and a usual density. The cell was aged until 47 anneals and pushes with PET-MAD proposed nothing that r²SCAN put 0.01 eV lower. r²SCAN then relaxed its atoms and its period. A real interface has many local structures, and this is only one.", "method": "Plane-wave PAW DFT in our DFT code, with waves that fade out about a cutoff of 510 eV and end at 561, the one k-point (¼, ¼, ¼) and 0.01 eV of Gaussian smearing. The meta-GGA r²SCAN and the screened hybrid HSE06 each relaxed all the atoms, at a fixed lattice. The learned potential PET-MAD, which knows no charge, relaxed 10 starts of the bare defect and 12 with the passivant, and proposed their forms. Rough neutral single points, and then the relaxed states' orbitals, suggested which charges could be stable with the Fermi level between about -1.6 and 1.7 eV on HSE06's scale below. No charge past ±4 was tried, nor past ±2 in a cell that differs from the clean one only by an O atom or an added H. r²SCAN relaxed the likeliest forms, and any that were built by rule, with the charge +1, 0 or −1 when bare and 0, −1 or −2 with the passivant. In each charge that the passivated one held, it also relaxed any new form among the lowest two that another learned potential found from those forms and 32 or more distortions. HSE06 relaxed the lowest of them, and further starts. Each charge's lowest state was then solved again with a free spin and a search for lower electronic states. A charge counts only if it stays at the defect, and its periodic images are removed by this study's own solution of Komsa and Pasquarello's model for layered dielectrics. The single points are only of the charges that HSE06 holds. So small a cell can't show a shallow level. A layer's band edges are calculated apart, in the same functional on a k-mesh, and lined up by the potential at its inner atoms. They are the bulk material's, and lack a thin layer's confinement, though a monolayer's are those of the lone sheet. A crystal's have r²SCAN's shift from spin–orbit coupling, which nothing else has, and a glass's lie in the tails of its bands. No energy has vibrations or temperature.", "known_errors": "Against 10 measured activation energies of H₂'s reaction with dangling bonds and of the H's loss, with zero-point terms, HSE06 was 0.35 eV off on average (16% of their size). That missed our marks, but beat predicting no change between like cases. The others' mean misses were: HISS 0.36 eV (17%), r²SCAN 0.39 eV (18%). At the Si and Ge of a channel, its barriers counted from H₂ in the gas were on average 0.33 eV too low (21%), and its energies to free an H atom 0.48 eV too high (18%). Some of the measured barriers count from H₂ dissolved in the oxide, which could move that first error by 0.1 eV (6%) either way. Those are all in Si, SiGe, SiC or SiO₂, and no other material's, passivant's or step's energy was checked. r²SCAN's anharmonic X–H stretches were on average 2.6% from 12 measured ones, some of them on free surfaces. That failed our check, as it did no better between like cases than predicting no change. Against 10 measured levels of dangling bonds at Si and SiC under SiO₂, HSE06 was 0.58 eV off on average (28% of the gap). That failed our check, as it did no better between like cases than predicting no change. On Si its +1/0 levels were on average 0.31 eV too low (28%), and its 0/−1 levels 0.13 eV too high (12%). On SiC those of a C adatom over a second-layer C, which may not be the measured centre, were 2.01 eV too high (62%). Against 46 measured levels of main-group defects in bulk crystals, placed in the middle of such stacks' channels, HSE06 gave a value for 43, and was 0.13 eV off on average (7% of the gap). That missed our marks, but beat predicting no change between like cases. Against 24 measured levels of transition metals placed likewise, HSE06 was 0.18 eV off on average (13% of the gap). That passed our check. Against 9 measured levels in insulators, which are less surely assigned, HSE06 gave a value for 7, and was 0.54 eV off on average (8% of the insulator's calculated gap), mostly too low. That missed our marks, but beat predicting no change between like cases. Against 36 measured valence offsets at insulators, HSE06 was 0.73 eV off on average (36% of their size), mostly too low. That missed our marks, but beat predicting no change between like cases. HSE06's isotropic hyperfine couplings were a median of 22% from 9 measured ones. That missed our marks, but beat predicting no change between like cases. A 4×4 k-mesh moved r²SCAN's formation energies of seven defects by up to 0.03 eV (about 1%) in a stack on Si that is 12 Å wide, and a Si vacancy's by 0.18 eV (about 5%) in one of 11 Å. The search for forms had one round unless the method says two, and it can miss a lower one, above all in a glass. After one round, a harder search put some charge over 0.1 eV lower in r²SCAN in 18 of 70 random defects, by 0.55 eV on average (19% of those formation energies) and up to 1.3. After two, a third round did so in 8 of 50 others, by 0.47 eV on average (23% of those formation energies) and up to 1.0. A state with fewer than two unpaired electrons had our DFT code's light search for lower electronic states, and its standard one lowered none of 180 such states. In 139 defects, VASP's r²SCAN levels on the same structures differed by 0.02 eV on average (0.8% of the first layer's HSE06 gap). In 73 cases drawn at random, a wider search from another seed found a passivated form over 0.1 eV lower in r²SCAN for 21, by up to 3.44 eV (74% of its binding energy). In 69 cases, VASP's r²SCAN binding energy on the same structures differed by 0.03 eV on average (0.5%).", "notes": ["The passivated site is the clean stack's own, which was built round this H.", "In each charge the search preferred forms in which the passivant stays as a cap on that atom. One with other bonds can be lower.", "The lone interstitial: In HSE06's charge +1 it brings the new bonds Ge37–H194 and Ge45–H194. In HSE06's charge −1 it brings the new bond Ge62–H194.", "Bare: At a level outside the gap of Ge, one of the two charges would in time give its carrier to those bands. It stays at the defect here, since this thin cell's gap is wider or its own atoms hold it.", "With the passivant: Other charges were tried only in r²SCAN, which gave none that HSE06 took up. This cell can't show a shallow level."], "conventions": "Edges, levels and orbitals count from each functional's own valence edge of Ge, where that layer comes nearest to the bare defect, though a lone interstitial inside that layer counts from the edge at its own place. A built-in field makes that edge vary with depth, which moves any energy that changes the charge. A binding energy is what it takes to remove the passivant, and a reaction energy is negative where passivation gives energy off. An energy at an edge or at mid-gap has the Fermi level there in Ge, and each defect in its lowest held charge. Atoms keep their numbers in the clean stack, added ones follow those, and z runs across the layers. Each near atom is at its periodic image nearest the defect, so a bond may cross the cell's edge. An IAO charge is an atom's charge in our DFT code's intrinsic atomic orbitals.", "band_edges_eV": {"HSE06": {"Ge": {"valence": 0.0, "conduction": 0.67}, "amorphous GeO₂": {"valence": -3.5, "conduction": 1.68}}, "HISS": {"Ge": {"valence": 0.0, "conduction": 0.93}, "amorphous GeO₂": {"valence": -4.01, "conduction": 2.28}}, "TASK": {"Ge": {"valence": 0.0, "conduction": 0.73}, "amorphous GeO₂": {"valence": -3.1, "conduction": 2.13}}, "r²SCAN": {"Ge": {"valence": 0.0, "conduction": 0.26}, "amorphous GeO₂": {"valence": -2.81, "conduction": 1.13}}, "G₀W₀ from HSE06, in the bulk crystal, on HSE06's scale, with no like correction to the defect's levels": {"known_error": "G₀W₀'s edges aren't shown to be better than the hybrids'.", "Ge": {"valence": -0.51, "conduction": 0.27}}}, "binding_energy_eV": {"against a free H atom": {"with both in charge 0": {"HSE06": 3.03, "HISS": 3.15, "r²SCAN": 3.04}, "at the valence edge": {"HSE06": 3.03, "HISS": 3.15, "r²SCAN": 2.86}, "at mid-gap": {"HSE06": 2.7, "HISS": 2.95, "r²SCAN": 2.73}, "at the conduction edge": {"HSE06": 2.37, "HISS": 2.49, "r²SCAN": 2.6}}, "against interstitial H, as found at one place 7.2 Å into the Ge": {"at the valence edge, where HSE06 gives that the charge +1": {"HSE06": 1.99, "r²SCAN": 1.87}, "at mid-gap, where HSE06 gives that the charge +1": {"HSE06": 1.99, "r²SCAN": 1.87}, "at the conduction edge, where HSE06 gives that the charge −1": {"HSE06": 1.35, "r²SCAN": 1.69}}}, "reaction_energy_at_mid-gap_eV": {"exchanging atoms with H₂ molecules": {"HSE06": -0.44, "HISS": -0.69, "r²SCAN": -0.4}}, "effect on the gap of Ge": {"bare, it has a deep level in the gap; with the passivant, it is neutral across the gap": ["HSE06", "HISS"], "bare, it has the charge −1 across the gap, as a fixed charge or an ionised acceptor; with the passivant, it is neutral across the gap": ["r²SCAN"]}, "lowest_held_charges_as_the_Fermi_level_rises_through_that_gap": {"bare": {"HSE06": ["0", "−1"], "HISS": ["0", "−1"], "TASK": ["−1"], "r²SCAN": ["−1"]}, "passivated": {"HSE06": ["0"], "HISS": ["0"], "r²SCAN": ["0"]}}, "charge_transition_levels_eV": {"bare": {"+1/0": {"HSE06": -0.44, "HISS": -0.35}, "0/−1": {"HSE06": 0.01, "HISS": 0.27, "TASK": -0.08, "r²SCAN": -0.18}}, "passivated": "No deep level was found."}, "agreement_of_the_functionals": {"spread_of_the_binding_energy_at_mid-gap": "0.25 eV, or 9% of HSE06's binding energy", "all_give_the_reaction_with_the_elements_one_sign": true, "all_give_one_effect_on_the_gap": false}, "bare_at_mid-gap_in_HSE06": [{"charge": "−1", "net_spin_moment_mu_B": 0, "atoms": [{"atom": "Ge94", "bonds_angstrom": {"Ge85": 2.469, "Ge97": 2.484, "Ge86": 2.508}, "bond_angles_degrees": [91.5, 95.7, 97.6], "iao_charge": -0.12, "iao_charge_in_the_clean_stack": 0.01}], "largest_move_of_a_host_atom_angstrom": {"within 5 Å": 0.54, "beyond": 0.14}, "localised_orbitals": [{"eV": -0.3, "spin": "both", "filling": 1.0, "share_on_the_near_atoms": 0.51, "largest_shares": {"Ge94": 0.27, "Ge97": 0.06, "Ge86": 0.06, "Ge85": 0.05}}], "included_correction_for_periodic_images_eV": 0.06}], "passivated_in_HSE06": [{"charge": "0", "net_spin_moment_mu_B": 0, "atoms": [{"atom": "Ge94", "bonds_angstrom": {"H98": 1.525, "Ge85": 2.409, "Ge97": 2.426, "Ge86": 2.435}, "bond_angles_degrees": [104.9, 108.6, 109.3, 109.6, 111.5, 112.9], "iao_charge": 0.01, "iao_charge_in_the_clean_stack": 0.01}, {"atom": "H98", "bonds_angstrom": {"Ge94": 1.525}, "iao_charge": 0.01, "iao_charge_in_the_clean_stack": 0.01}], "distances_across_the_defect_angstrom": {"Ge94–H98": 1.53}, "largest_move_of_a_host_atom_angstrom": {"within 5 Å": 0.01, "beyond": 0.0}, "included_correction_for_periodic_images_eV": 0.0, "near_atoms_angstrom": {"H98": [0.46, 0.42, 0.43], "Ge94": [-0.46, -0.42, -0.43], "Ge97": [-1.96, -1.69, 0.99], "Ge85": [-1.91, 0.96, -1.78], "Ge86": [0.86, -1.83, -1.91], "O167": [2.35, 1.48, 0.97], "O181": [-0.64, 0.74, 3.06], "N102": [-1.01, -2.15, 2.54], "Ge91": [2.5, 2.41, -0.56], "O172": [-3.49, -0.8, 1.25], "N104": [3.39, -1.98, 0.4], "Ge80": [-0.5, 2.47, -3.09], "Ge115": [-0.74, -0.84, 3.85], "Ge89": [2.37, -3.21, -0.63], "Ge95": [-3.17, 2.51, -0.37], "Ge132": [3.69, 1.16, 2.06], "Ge129": [-0.33, 2.31, 3.8], "O189": [3.05, 0.31, 3.42], "Ge77": [-3.42, -0.48, -3.07]}}], "hydrogen's_vibrations_in_r²SCAN": {"charge": "0", "stretches_with_only_that_bond's_atoms_moving_per_cm": [{"bond": "Ge94–H98", "length_angstrom": 1.524, "with_H": {"harmonic": 2129, "anharmonic_fundamental": 2056}, "with_D": {"harmonic": 1516, "anharmonic_fundamental": 1479}}], "harmonic_modes_of_its_H_with_all_other_atoms_held_per_cm": [542, 579, 2115], "their_zero_point_energy_eV": {"H": 0.201, "D": 0.142}}, "charges_tried_and_not_held_with_the_passivant": {"r²SCAN": {"−1": "an electron lay in the stack's own empty states, wholly or in part", "−2": "an electron lay in the stack's own empty states, wholly or in part"}}, "run_times": ["r²SCAN relaxation in our DFT code, 37 runs (192 to 194 atoms): 101 to 1,120 s each on 16 vCPUs (AMD EPYC, AMD EPYC 9755, AMD EPYC 9R45, Intel Xeon, Intel Xeon 6975P-C).", "search of the defect's forms with the learned potential PET-MAD, 4 runs (192 to 194 atoms): 89 to 273 s each on 16 vCPUs (AMD EPYC, Intel Xeon).", "r²SCAN single point with a search for lower states in our DFT code, 7 runs (192 to 194 atoms): 179 to 608 s each on 16 vCPUs (AMD EPYC, AMD EPYC 9755, Intel Xeon).", "r²SCAN rough single points on the proposed forms in our DFT code, 7 runs (192 to 194 atoms): 81 to 400 s each on 16 vCPUs (AMD EPYC 9755, AMD EPYC 9R45, Intel Xeon, Intel Xeon 6975P-C).", "HSE06 relaxation in our DFT code, 8 runs (193 to 194 atoms): 239 to 1,109 s each on 32 vCPUs (AMD EPYC, AMD EPYC 9755, Intel Xeon).", "HSE06 single point with a search for lower states in our DFT code (193 atoms): 44 s on one H100.", "HSE06 relaxation in our DFT code, 3 runs (192 atoms): 18 to 24 s each on one H200.", "HSE06 single point with a search for lower states in our DFT code, 3 runs (192 atoms): 38 to 45 s each on one H200.", "HISS single point with a search for lower states in our DFT code, 3 runs (192 atoms): 55 to 63 s each on one H200.", "HISS single point with a search for lower states in our DFT code (193 atoms): 66 s on one H100.", "TASK single point with a search for lower states in our DFT code, 4 runs (192 to 193 atoms): 161 to 517 s each on 16 vCPUs (AMD EPYC, Intel Xeon).", "relaxations with a learned potential, and not DFT, 7 runs (193 to 194 atoms): 4 to 13 s each on one shared H100.", "HSE06 single point with a search for lower states in our DFT code, 4 runs (193 to 194 atoms): 968 to 1,872 s each on 32 vCPUs (AMD EPYC, AMD EPYC 9755, Intel Xeon).", "HISS single point with a search for lower states in our DFT code (193 atoms): 878 s on 32 vCPUs (AMD EPYC).", "r²SCAN displacements of hydrogen in our DFT code (193 atoms): 1,295 s on 16 vCPUs (Intel Xeon)."]}